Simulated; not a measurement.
{"material": "amorphous Zr₅₁Ba₂₈Ti₂₁ oxide", "nominal_atomic_percent": {"Ba": 10.29, "O": 63.24, "Ti": 7.72, "Zr": 18.75}, "how_its_cells_were_made": "The learned potential PET-MAD-S 1.6 cooled 6 melts of about 101 atoms (starting temperature 4000 to 4500 K) at 87 to 99 K/ps, with its pressure corrected to DFT's, to 45% of their starting temperature, and then to 300 K in a few ps. VASP, in r²SCAN+rVV10 without spin, then relaxed each glass's atoms and volume at 0 K. Springs kept the hot anions from pairing. So fast a quench leaves more disorder than a real glass has, and the composition may really crystallise or unmix.", "cell": "Number 5 of 6. One cell's values scatter about the glass's.", "atoms_in_the_cell": {"Ba": 10, "O": 64, "Ti": 8, "Zr": 19}, "structure": {"method": "A learned potential's quench, last relaxed in r²SCAN+rVV10 by our DFT code.", "cubic_cell_side_angstrom": 11.464, "positions_angstrom": {"Ba": [[2.35, 4.7, 7.57], [2.7, 9.18, 6.92], [1.44, 11.46, 3.09], [10.21, 3.53, 9.0], [7.9, 7.73, 10.84], [10.13, 3.56, 2.45], [5.92, 2.6, 3.42], [8.09, 7.47, 3.66], [5.82, 10.17, 4.9], [9.78, 7.61, 7.72]], "O": [[2.73, 2.1, 4.28], [7.74, 9.88, 9.16], [7.31, 11.11, 2.67], [9.95, 0.92, 7.61], [3.54, 2.35, 7.2], [0.86, 9.85, 5.2], [3.32, 10.87, 4.94], [10.46, 0.76, 2.17], [0.51, 4.84, 10.24], [1.72, 2.52, 9.47], [6.28, 1.57, 1.09], [7.49, 1.3, 7.77], [0.54, 8.41, 2.9], [7.6, 6.86, 6.4], [10.57, 11.08, 9.74], [4.78, 7.63, 5.44], [0.24, 9.4, 7.95], [5.1, 1.18, 5.45], [8.24, 5.2, 9.43], [3.7, 7.0, 7.9], [0.53, 3.85, 5.13], [5.83, 6.84, 9.31], [9.83, 9.53, 3.27], [3.55, 3.08, 0.2], [1.48, 0.98, 0.42], [6.91, 2.93, 5.86], [9.23, 7.36, 1.45], [1.92, 10.74, 9.53], [5.97, 4.99, 7.32], [5.58, 2.92, 9.12], [6.49, 0.45, 10.19], [2.04, 5.29, 0.88], [3.27, 10.17, 1.31], [4.17, 9.13, 10.06], [10.46, 8.36, 10.32], [10.94, 2.58, 11.43], [3.21, 5.55, 10.14], [8.8, 1.09, 10.96], [5.67, 8.07, 2.84], [4.08, 4.58, 2.62], [9.91, 9.54, 5.97], [8.62, 2.1, 3.88], [9.32, 3.8, 6.47], [0.5, 7.23, 0.69], [4.65, 0.2, 8.04], [10.57, 0.7, 5.06], [1.73, 0.42, 6.94], [3.21, 7.29, 2.52], [11.23, 5.41, 7.33], [0.57, 10.12, 0.28], [1.24, 3.08, 2.13], [5.68, 9.16, 7.54], [3.14, 5.3, 4.97], [10.86, 7.07, 5.28], [7.99, 0.0, 5.34], [5.86, 4.28, 11.32], [3.81, 0.63, 10.55], [1.9, 7.76, 9.84], [4.65, 7.01, 0.19], [9.22, 10.27, 0.67], [6.21, 9.66, 0.29], [9.15, 5.22, 4.45], [6.31, 5.34, 4.22], [0.74, 5.56, 3.23]], "Ti": [[10.73, 5.06, 5.64], [3.26, 1.04, 5.64], [3.83, 7.31, 9.7], [2.44, 11.0, 11.33], [1.41, 6.89, 2.29], [1.38, 6.25, 10.82], [10.99, 8.76, 4.65], [0.22, 9.56, 9.78]], "Zr": [[11.21, 11.05, 6.61], [4.52, 6.33, 3.93], [7.58, 4.86, 5.77], [4.11, 5.02, 0.65], [8.76, 1.73, 6.0], [1.42, 3.17, 0.07], [2.06, 3.99, 3.75], [7.38, 11.29, 0.66], [10.55, 8.76, 1.29], [5.61, 10.29, 9.25], [8.58, 0.21, 9.14], [6.38, 4.87, 9.35], [9.07, 0.06, 3.58], [5.71, 7.19, 7.17], [5.25, 2.12, 10.97], [5.66, 2.03, 7.24], [10.72, 0.53, 0.2], [2.72, 1.05, 8.68], [4.66, 8.67, 1.28]]}}, "density": {"method": "The volume that VASP's r²SCAN+rVV10 gave after the learned potential's quench.", "known_error": "It was 4% from the measured density (root mean square) in 45 oxide glasses and dense films.", "g_per_cm3": 4.97}, "thermal_conductivity": {"method": "Calculated by the harmonic theory of Allen and Feldman, in r²SCAN+rVV10 without spin, by our plane-wave PAW DFT code. That relaxed the cell's atoms again at its volume, to 0.003 eV/Å, and found its force constants by perturbation theory, at 500 eV and Γ. They were interpolated to 4×4×4 wavevectors, with the long-ranged forces of the Born charges. A mode's diffusivity sums its couplings to the others by the heat flux, and we gave that sum's delta function a Gaussian's standard deviation of 1 meV, which is four spacings of the lower half of the modes. The modes have Bose–Einstein statistics, and the structure is frozen at every temperature. Anharmonicity, the long free paths of sound waves, any electrons' heat and a film's interfaces are left out.", "known_error": "It usually reads low, and it failed its check on films. For about 55 bulk oxide glasses at room temperature, it gave a median 0.8 of the measured value, and 0.65 to 1.1 for eight in ten. About a quarter of those were measured as diffusivities, which we multiplied by our own heat capacities. For 19 oxide and nitride films the median was 0.8 too, but that range was 0.5 to 1.6, and it predicted the changes between one laboratory's films no better than assuming none. In–Zn and In–Ga–Zn oxides read 0.45 to 0.75, and no oxide of Hf or Zr could be checked. Other temperatures are nearly unchecked, and the cold values can be much lower still, as Si₃N₄'s was at 100 K.", "at_300_k_w_per_m_k": 0.714, "along_x_y_and_z_at_300_k_w_per_m_k": [0.702, 0.706, 0.735], "by_temperature_w_per_m_k": {"100 K": 0.357, "150 K": 0.494, "200 K": 0.593, "250 K": 0.664, "300 K": 0.714, "400 K": 0.777, "500 K": 0.811, "600 K": 0.832}}, "dielectric_response": {"method": "Perturbation theory in r²SCAN+rVV10 by our DFT code, on a shifted 2×2×2 mesh, with the ions' part from the harmonic modes at Γ. One soft mode can dominate that part in a cell.", "known_error": "These weren't themselves checked against measurements. In 356 oxide cells both constants were a median 2% above those of a method in VASP, whose static constant erred by about 25% against measured oxides. That one was 1.6 to 1.8 times too high for five of nine films with much La or Zr, and only 0.4 to 0.6 of the four highest measured constants, those of Nb₂O₅, SrTa₂O₆, LaLuO₃ and a bismuth borate.", "electronic_dielectric_constant": 4.1, "static_dielectric_constant": 18.6, "mean_born_charges_e": {"Ba": 2.81, "O": -2.45, "Ti": 4.33, "Zr": 4.96}}, "run_times": ["r²SCAN+rVV10 relaxation, perturbation theory with a field and Allen–Feldman sums in our DFT code (101 atoms): 723 s on 16 vCPUs (AMD EPYC)."]}